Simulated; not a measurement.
{"formula": "YPd4Sn6", "space_group": "I-42m", "property": "Bader charges", "method": {"name": "r²SCAN, with Bader's analysis of the density", "program": "our DFT code", "known_error": "In our tests on over 100 crystals, our DFT code's and VASP's mean charges of an element differed by 0.01 e in the median, and by about 0.3 e at most, in perchlorates, where our DFT code's match a calculation with all the electrons."}, "notes": ["Sites are numbered by element in the order of the structure's list, and are given only where an element's atoms differ by 0.05 e or more.", "A Bader charge is not an oxidation state: in a salt it's usually smaller, and in an alloy it also counts how the atoms share the space.", "Our own script averages the atoms' charges, and gives any maximum of the density on a bond between two like atoms of a non-metal or metalloid to those atoms.", "Electrons between the atoms, as in an electride, count as an atom's unless the density has a maximum there.", "The values leave out spin–orbit coupling."], "structure": {"cell": {"a": 7.13, "c": 9.767}, "sites": [["Y", "2a", 0, 0, 0], ["Pd", "8i", 0.1974, 0.1974, 0.4276], ["Sn", "4c", 0, 0.5, 0], ["Sn", "8i", 0.1551, 0.1551, 0.7051]], "relaxed_in": "r²SCAN", "starting_structure": "a calculated one from the Alexandria database"}, "values": {"mean_charges_e": {"Y": 1.73, "Pd": -0.8, "Sn": 0.25}, "charges_of_unlike_sites_e": {"Sn1": 0.31, "Sn2": 0.21}, "mean_basin_volumes_Å3": {"Y": 17.2, "Pd": 20.9, "Sn": 24.6}}, "ground_state": {"method": "r²SCAN", "program": "our DFT code", "energy_above_hull_meV_per_atom": 101, "magnetic_order": "none"}, "notes_on_the_results": {"notes": ["The remaining notes are on the crystal's structure and ground state.", "The crystal's relaxation began in space group Fmm2 with 11 atoms in the primitive cell, and ended within 0.03 Å of the higher symmetry of space group I-42m."]}, "run_times": {"this_property": ["Our DFT code, r²SCAN single point with Bader charges (11 atoms, 7×7×7 k-mesh): 90 s on 4 vCPUs (Intel Xeon)."]}}